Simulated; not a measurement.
{"formula": "Ca5V3O13", "space_group": "P6_3/m", "property": "orbital make-up of the electronic states", "method": {"name": "r²SCAN, with Löwdin's projections of the states", "program": "our DFT code", "known_error": "In our tests on 61 crystals, our DFT code and VASP agreed within 0.05 eV on a centre and 1 point on a share nine times in ten, but another choice of orbitals often changes a share by 10 to 60% of itself, and typically moves a centre by 0.1 eV, or by 0.3 for an early metal's d and 0.7 for a metal's p."}, "notes": ["Our DFT code projects the states on free atoms' orbitals, made orthogonal by Löwdin's method, and our own script averages over energy, so counts and shares are approximate.", "A shell's centre is the mean energy of the middle 80% of its filled states, over all its element's atoms, and its marks are the means around their 10% and 90% points. Its count includes its share of the bonds, so a formally empty shell has one too.", "What a shell has below the lowest energy that is counted, as in the 2s bands of N, O and F, is left out, so its count can be short.", "Energies are from the valence-band top, and states are counted down to −12 eV. A shell may have gaps between its marks, so its centre is a mean and needn't be a level. Weight in a distant band can pull a mark far out, and the centre too.", "The shares of the highest filled and the lowest empty state are means over any states that are degenerate with them. Those within 0.3 eV can differ, since a flatter band nearby can outweigh that state.", "The rest of the states lies in shells that aren't named, such as most elements' outer s, or in no orbital, as between the atoms. Most metals' empty p shells aren't projected on, so their neighbours' counts and shares take in part of that weight.", "The empty d shell of Ca is projected on for the shares, and not for the counts.", "The d shell of Ca is wide enough to take in part of the neighbours' states, so its weight in the filled states can be too high.", "The remaining notes are on the crystal's structure and ground state.", "Where the moments lie on non-metals, the gap in r²SCAN can be far narrower than a hybrid functional's.", "r²SCAN can choose the wrong magnetic order, or give one to a crystal that really has none."], "values": {"filled_shells": {"V 3d": {"electrons_per_atom": 3.0, "centre_eV": -2.77, "lower_mark_eV": -3.3, "upper_mark_eV": -1.9}, "O 2p": {"electrons_per_atom": 5.0, "centre_eV": -1.61, "lower_mark_eV": -3.1, "upper_mark_eV": -0.3}}, "shares_within_0.3_eV_of_the_valence_band_top_percent": {"O 2p": 96, "Ca 3d": 2, "V 3d": 1, "the rest": 2}, "shares_within_0.3_eV_of_the_conduction_band_bottom_percent": {"O 2p": 88, "Ca 3d": 8, "V 3d": 1, "the rest": 3}, "shares_of_the_highest_filled_state_percent": {"O 2p": 97, "Ca 3d": 1, "V 3d": 1, "the rest": 1}, "shares_of_the_lowest_empty_state_percent": {"O 2p": 86, "Ca 3d": 9, "V 3d": 1, "the rest": 3}}, "structure": {"cell": {"a": 9.872, "c": 6.879}, "sites": [["Ca", "4f", "1/3", "2/3", 0.0027], ["Ca", "6h", 0.2534, 0.0135, 0.25], ["V", "6h", 0.4037, 0.3733, 0.25], ["O", "2a", 0, 0, 0.25], ["O", "6h", 0.1649, 0.6642, 0.25], ["O", "6h", 0.5313, 0.1369, 0.25], ["O", "12i", 0.0884, 0.3396, 0.5545]], "relaxed_in": "r²SCAN", "starting_structure": "a calculated one from the Materials Project"}, "ground_state": {"method": "r²SCAN", "program": "our DFT code", "energy_above_hull_meV_per_atom": 9, "magnetic_order": "antiferromagnetic"}, "notes_on_the_results": {"notes": ["The remaining notes are on the crystal's structure and ground state.", "The crystal's relaxation began in space group P6_3 with 42 atoms in the primitive cell, and ended within 0.03 Å of the higher symmetry of space group P6_3/m."]}, "run_times": {"this_property": ["Our DFT code, r²SCAN single point with density of states, 2 runs (42 atoms, 36 k-points, 392-point k-mesh for the density of states, spin-polarised): 3.1 to 3.4 min each on 16 vCPUs (AMD EPYC).", "Of these, the runs added for the analysis of the shells (methods run: r²SCAN) used 50 vCPU-minutes.", "Of these, the runs added for the analysis of the band edges (methods run: r²SCAN) used 55 vCPU-minutes.", "A calculation may also rest on runs that weren't added for it."]}}